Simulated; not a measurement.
{"material": "amorphous SiO₂/largely crystalline HfO₂ with an oxide layer of 75% Ta and 25% Nb", "family": "dipole layers between amorphous silica and largely crystalline hafnia", "design": {"dopant": "Ta", "codopant": "Nb", "share": 25}, "added_cations_1e14_per_cm2": {"Nb": 1.81, "Ta": 5.44}, "method": "Learned potentials made this structure. NEP89 quenched the two films, and PET-MAD relaxed them, and then, with every mass set to 25 u, melted the middle of the stack at 5000 K, held it at 3200 K for 4.5 ps, cooled it to 1400 K in 9 ps and then to 100 K, and relaxed it. r²SCAN at 500 eV (PAW, Γ point, dipole correction) then relaxed it for up to 12 steps, towards 0.12 eV/Å. Atoms tagged 0 stayed where the potentials put them, and those tagged 2 moved as one body. The undoped stacks' and crystalline oxides' values were calculated beforehand in the DFT code, with the same PAW files. A threshold shift is the vacuum step of a blank, which is the same stack with a layer of HfO₂, less this stack's.", "check_against_measurements": "This method missed its check: for six elements, differences between mean shifts were 0.32 V off, where 0.25 was allowed and predicting no change gives 0.44. That supports a large change's direction, and not its size. The other quantities are unchecked. No measured shift was compared for Nb.", "limits": "There is no silicon channel, gate metal or fixed charge, and the layer was put at the interface by hand. The potentials have no explicit long-range electrostatics. PET-MAD's energies favour large dipoles more than r²SCAN's do, so it probably exaggerates differences between layers. The slab's free faces can set its gap. The melt's height is fixed by an assumed volume for each oxide, which the added thickness mostly repeats.", "note": "This is one small glass. Its step scatters from glass to glass by 0.6 to 1.2 V, depending on the layer, so only the mean of many is a prediction. A state's shares are as the DFT code divides it among the atoms, and another division would give other shares.", "zero_of_the_shifts": "The blank only adds HfO₂ to HfO₂, which should shift nothing, yet its vacuum step lies 0.26 ± 0.05 V from that of the stack with no layer, for an unknown cause. So the zero of these shifts is unsure by about that much, and those from the blank were mostly more negative than the measured ones. This layer's mean shift is negative from the blank and positive from the stack with no layer, so the calculation doesn't show which way it moves a threshold.", "threshold_shift_of_all_cells_V": {"mean": -0.196, "standard_error": 0.076, "cells": 127, "mean_from_the_stack_with_no_layer": 0.067}, "r2SCAN": {"vacuum_step_hafnia_less_silica_eV": -0.545, "slab_gap_eV": 2.565, "highest_filled_state_shares": {"O": 0.96, "Si": 0.0, "Hf": 0.04, "Nb": 0.0, "Ta": 0.0}, "lowest_empty_state_shares": {"O": 0.34, "Si": 0.01, "Hf": 0.04, "Nb": 0.48, "Ta": 0.13}, "threshold_shift_V": -0.371, "largest_force_left_eV_per_angstrom": 0.483, "dopants": {"Nb": {"effective_coordination_number": 5.28, "oxygen_bond_angstrom": 1.95, "share_of_its_oxygens_on_Si": 0.18, "share_of_its_oxygens_on_Hf": 0.45}, "Ta": {"effective_coordination_number": 4.96, "oxygen_bond_angstrom": 1.934, "share_of_its_oxygens_on_Si": 0.33, "share_of_its_oxygens_on_Hf": 0.44}}, "Si_O_Si_bridges": 43, "oxygens_on_one_Si": 10, "O_O_bonds": 0}, "structure_from_the_learned_potentials": {"cell_angstrom": [10.5, 10.5, 30.0], "elements": "O O O O O O O O O O Si O O Si O Si O Si Si Si O O Si O Si Si O O O O O O O O O Si Si Si Si O O O O Si Si Si Si O O O O O O Si O Si Si Si O Si Si O O O Si O O O O O O O O O Hf O O Hf O O O O Hf Hf O Hf Hf O O O O O O O Hf Hf Hf O O O Hf O O O O Hf O O O O O Hf Hf O O O O Hf O O O Hf Hf O O Hf Hf O O O Hf O Hf O O Hf Hf O Hf O Hf O O O O O O O O O Nb O Ta O O O O Ta O Nb Ta O O O O Ta O O Ta O Ta O", "tags": "1111110101100110011011001100011111101000000011001010110101000101010000002122121222221111211211111221122111122212122222112121221122222111112122111111111111111111111111111111", "positions_angstrom": [[5.257, 6.995, 10.948], [2.617, 6.721, 11.158], [9.551, 10.17, 11.072], [1.42, 0.393, 10.002], [9.299, 4.607, 10.971], [9.716, 3.56, 13.236], [4.453, 9.65, 6.932], [9.965, 0.756, 13.544], [8.537, 1.467, 6.483], [0.014, 6.874, 10.976], [3.802, 7.698, 10.622], [7.376, 3.233, 5.17], [0.946, 4.693, 7.172], [3.517, 1.854, 12.531], [6.02, 0.259, 10.826], [6.876, 3.673, 9.094], [5.668, 2.308, 6.695], [6.51, 1.098, 12.148], [1.655, 1.966, 10.346], [7.638, 4.477, 6.211], [6.897, 4.793, 10.258], [7.021, 2.118, 9.487], [7.037, 1.801, 5.956], [3.736, 7.984, 8.991], [9.992, 0.846, 15.147], [10.419, 10.294, 9.707], [4.227, 7.091, 6.584], [0.634, 2.072, 6.764], [2.06, 8.692, 7.066], [9.472, 8.741, 13.325], [2.97, 2.934, 13.618], [3.61, 8.971, 11.618], [7.543, 0.056, 12.847], [0.373, 2.337, 11.277], [1.684, 8.98, 13.666], [10.15, 5.696, 7.196], [1.244, 6.298, 11.885], [1.544, 3.213, 7.502], [5.978, 0.838, 9.343], [6.539, 0.26, 5.579], [0.088, 8.867, 8.898], [5.784, 6.479, 8.561], [7.687, 3.846, 7.709], [4.573, 2.698, 7.821], [3.063, 9.544, 13.053], [6.439, 6.361, 10.036], [0.469, 8.68, 7.316], [9.09, 5.178, 6.071], [2.622, 0.569, 12.8], [5.279, 3.87, 8.736], [4.231, 9.52, 14.158], [10.352, 9.984, 6.54], [3.087, 2.317, 11.041], [9.129, 10.153, 12.645], [9.738, 0.863, 8.67], [10.433, 3.777, 11.809], [5.798, 6.813, 6.954], [9.295, 6.097, 10.249], [4.536, 1.378, 8.777], [9.944, 0.983, 7.07], [3.575, 8.362, 7.402], [7.924, 6.999, 10.347], [6.461, 5.6, 6.125], [0.787, 1.618, 15.764], [6.073, 9.755, 6.795], [5.078, 1.538, 12.78], [9.519, 5.755, 8.689], [6.605, 8.215, 6.643], [3.15, 3.108, 7.161], [6.627, 10.364, 8.211], [1.504, 2.949, 9.089], [10.481, 7.232, 6.799], [4.74, 1.243, 23.012], [10.058, 0.081, 21.134], [1.238, 7.964, 24.402], [1.235, 9.218, 22.819], [3.989, 7.202, 16.906], [6.486, 5.38, 23.301], [3.019, 2.194, 16.793], [1.24, 6.493, 23.014], [6.486, 4.005, 24.772], [8.234, 9.22, 22.819], [9.987, 5.381, 23.302], [4.739, 2.713, 24.403], [3.21, 4.938, 18.33], [2.089, 4.199, 19.795], [9.946, 4.403, 16.857], [0.385, 5.007, 20.408], [8.237, 6.496, 23.012], [9.987, 8.02, 20.97], [5.464, 3.421, 17.102], [1.24, 3.967, 22.822], [6.107, 7.951, 20.872], [6.656, 10.442, 21.209], [2.594, 8.494, 17.755], [1.051, 9.465, 20.663], [1.268, 1.497, 17.878], [2.989, 1.565, 24.829], [2.987, 4.006, 24.78], [9.921, 0.871, 18.111], [7.218, 1.4, 19.883], [9.982, 1.566, 24.829], [2.989, 6.816, 24.83], [6.311, 5.27, 21.208], [5.777, 1.043, 15.742], [7.359, 4.563, 19.676], [0.68, 3.438, 18.165], [6.487, 9.256, 24.777], [8.238, 1.248, 23.003], [4.737, 6.495, 23.01], [2.924, 10.238, 21.19], [9.985, 0.13, 23.302], [4.828, 6.381, 20.435], [6.486, 6.814, 24.829], [9.987, 6.816, 24.828], [4.743, 9.219, 22.817], [4.734, 3.968, 22.821], [2.987, 0.13, 23.302], [3.936, 8.088, 19.544], [8.145, 9.742, 19.151], [1.236, 1.243, 23.019], [4.742, 9.577, 20.642], [4.739, 7.964, 24.401], [5.839, 2.907, 19.634], [2.988, 9.257, 24.771], [8.237, 2.714, 24.398], [4.48, 2.066, 18.384], [8.324, 2.928, 20.239], [8.237, 3.972, 22.816], [6.492, 1.563, 24.826], [8.236, 7.965, 24.403], [9.986, 4.008, 24.773], [6.49, 0.128, 23.301], [3.176, 5.372, 21.046], [6.427, 3.192, 14.52], [10.252, 6.59, 19.533], [8.042, 8.584, 20.829], [8.048, 3.955, 17.697], [1.237, 2.716, 24.406], [1.319, 7.847, 19.24], [2.988, 5.378, 23.306], [9.982, 9.258, 24.774], [7.25, 1.394, 17.826], [3.685, 4.694, 15.599], [1.832, 10.236, 18.677], [3.97, 9.822, 16.931], [5.704, 5.657, 18.751], [8.574, 1.452, 15.769], [8.254, 6.496, 19.814], [0.925, 4.35, 15.46], [7.091, 2.862, 16.297], [0.92, 6.613, 13.457], [7.37, 6.79, 14.803], [6.458, 8.304, 14.527], [2.74, 2.308, 19.396], [1.334, 8.078, 16.21], [7.368, 5.655, 13.233], [2.456, 3.351, 15.358], [9.176, 7.012, 15.26], [5.359, 9.794, 15.698], [8.444, 10.41, 17.343], [7.338, 2.522, 12.125], [1.263, 4.678, 11.844], [8.488, 4.06, 15.325], [6.323, 5.894, 16.053], [7.837, 3.83, 13.433], [7.001, 9.328, 16.739], [10.134, 6.104, 17.623], [0.317, 8.02, 14.604], [5.158, 0.424, 19.206], [4.641, 5.527, 17.088], [9.789, 9.849, 15.847]]}, "structure_after_r2SCAN": {"cell_angstrom": [10.5, 10.5, 30.0], "elements": "O O O O O O O O O O Si O O Si O Si O Si Si Si O O Si O Si Si O O O O O O O O O Si Si Si Si O O O O Si Si Si Si O O O O O O Si O Si Si Si O Si Si O O O Si O O O O O O O O O Hf O O Hf O O O O Hf Hf O Hf Hf O O O O O O O Hf Hf Hf O O O Hf O O O O Hf O O O O O Hf Hf O O O O Hf O O O Hf Hf O O Hf Hf O O O Hf O Hf O O Hf Hf O Hf O Hf O O O O O O O O O Nb O Ta O O O O Ta O Nb Ta O O O O Ta O O Ta O Ta O", "tags": "1111110101100110011011001100011111101000000011001010110101000101010000002122121222221111211211111221122111122212122222112121221122222111112122111111111111111111111111111111", "positions_angstrom": [[5.28, 6.957, 10.939], [2.655, 6.567, 11.039], [9.568, 10.094, 11.073], [1.427, 0.38, 9.963], [9.293, 4.561, 10.925], [9.745, 3.537, 13.224], [4.453, 9.65, 6.932], [9.99, 0.549, 13.574], [8.537, 1.467, 6.483], [0.055, 6.808, 10.95], [3.814, 7.606, 10.596], [7.376, 3.233, 5.17], [0.946, 4.693, 7.172], [3.489, 1.703, 12.504], [6.056, 0.216, 10.806], [6.876, 3.673, 9.094], [5.668, 2.308, 6.695], [6.523, 0.988, 12.178], [1.633, 1.951, 10.339], [7.638, 4.477, 6.211], [6.891, 4.779, 10.264], [7.015, 2.12, 9.496], [7.037, 1.801, 5.956], [3.736, 7.984, 8.991], [10.129, 0.445, 15.171], [10.418, 10.285, 9.706], [4.227, 7.091, 6.584], [0.634, 2.072, 6.764], [2.06, 8.692, 7.066], [9.477, 8.524, 13.279], [2.904, 2.626, 13.71], [3.597, 8.804, 11.665], [7.551, -0.101, 12.842], [0.311, 2.26, 11.238], [1.67, 8.869, 13.724], [10.15, 5.696, 7.196], [1.294, 6.164, 11.798], [1.544, 3.213, 7.502], [5.978, 0.838, 9.343], [6.539, 0.26, 5.579], [0.088, 8.867, 8.898], [5.784, 6.479, 8.561], [7.687, 3.846, 7.709], [4.573, 2.698, 7.821], [3.001, 9.424, 13.043], [6.462, 6.345, 10.028], [0.469, 8.68, 7.316], [9.09, 5.178, 6.071], [2.568, 0.409, 12.63], [5.279, 3.87, 8.736], [4.165, 9.551, 14.168], [10.352, 9.984, 6.54], [3.055, 2.297, 11.064], [9.145, 9.961, 12.646], [9.738, 0.863, 8.67], [10.398, 3.715, 11.769], [5.798, 6.813, 6.954], [9.307, 6.062, 10.251], [4.536, 1.378, 8.777], [9.944, 0.983, 7.07], [3.575, 8.362, 7.402], [7.943, 6.976, 10.351], [6.461, 5.6, 6.125], [0.916, 1.184, 15.852], [6.073, 9.755, 6.795], [5.052, 1.4, 12.763], [9.519, 5.755, 8.689], [6.605, 8.215, 6.643], [3.15, 3.108, 7.161], [6.627, 10.364, 8.211], [1.504, 2.949, 9.089], [10.481, 7.232, 6.799], [4.964, 0.726, 22.988], [10.364, -0.393, 21.078], [1.462, 7.447, 24.378], [1.46, 8.701, 22.795], [3.638, 6.178, 17.308], [6.711, 4.863, 23.278], [3.091, 1.552, 17.036], [1.464, 5.976, 22.99], [6.71, 3.488, 24.748], [8.458, 8.703, 22.795], [10.212, 4.864, 23.278], [4.964, 2.196, 24.38], [3.598, 3.846, 18.715], [2.074, 3.566, 20.223], [10.05, 3.817, 17.005], [0.389, 4.542, 20.581], [8.461, 5.979, 22.988], [10.18, 7.519, 20.979], [5.611, 2.779, 17.266], [1.465, 3.45, 22.798], [6.265, 7.415, 20.894], [6.905, 9.869, 21.144], [2.702, 7.928, 17.721], [1.281, 8.909, 20.667], [1.375, 0.954, 18.105], [3.214, 1.048, 24.805], [3.211, 3.489, 24.756], [10.111, 0.033, 18.069], [7.278, 0.951, 19.92], [10.207, 1.049, 24.805], [3.214, 6.3, 24.806], [6.504, 4.788, 21.239], [6.152, 0.47, 15.754], [7.575, 4.034, 19.775], [0.734, 2.9, 18.376], [6.711, 8.74, 24.753], [8.462, 0.731, 22.979], [4.962, 5.978, 22.986], [3.137, 9.702, 21.201], [10.209, -0.387, 23.279], [4.993, 5.869, 20.478], [6.71, 6.297, 24.805], [10.212, 6.299, 24.804], [4.968, 8.702, 22.793], [4.959, 3.451, 22.797], [3.211, -0.386, 23.278], [4.107, 7.572, 19.588], [8.307, 8.836, 18.972], [1.461, 0.726, 22.995], [4.924, 9.07, 20.62], [4.963, 7.447, 24.378], [6.026, 2.499, 19.821], [3.212, 8.74, 24.747], [8.462, 2.197, 24.374], [4.406, 1.855, 18.719], [8.541, 2.363, 20.237], [8.462, 3.455, 22.792], [6.716, 1.046, 24.802], [8.461, 7.448, 24.379], [10.21, 3.491, 24.749], [6.714, -0.389, 23.277], [3.271, 4.924, 21.104], [6.475, 2.824, 14.709], [10.393, 6.1, 19.558], [8.196, 7.973, 20.825], [8.127, 3.359, 17.779], [1.462, 2.199, 24.382], [1.481, 7.281, 19.212], [3.213, 4.861, 23.282], [10.207, 8.74, 24.75], [7.438, 0.688, 17.929], [3.835, 3.924, 15.831], [2.11, 9.682, 18.684], [4.4, 8.828, 16.85], [5.908, 5.144, 18.829], [8.744, 0.937, 15.915], [8.413, 5.998, 19.881], [1.078, 3.884, 15.654], [7.213, 2.239, 16.356], [1.03, 6.447, 13.376], [7.36, 6.732, 15.116], [6.165, 7.854, 14.257], [2.603, 1.673, 19.75], [1.446, 7.665, 16.171], [7.399, 5.414, 13.633], [2.475, 2.722, 15.52], [9.259, 6.726, 15.253], [5.515, 9.288, 15.482], [8.572, 9.744, 17.341], [7.335, 2.414, 12.223], [1.271, 4.552, 11.724], [8.662, 3.427, 15.441], [6.303, 5.632, 16.221], [7.88, 3.616, 13.637], [7.387, 8.446, 16.335], [10.135, 5.56, 17.664], [0.343, 7.746, 14.607], [5.193, 0.101, 19.322], [4.802, 4.809, 17.258], [9.99, 9.401, 15.73]]}, "run_times": ["melt and quench of 2 cells with the learned potential PET-MAD, 64 runs (172 atoms): 3,466 to 6,627 s each on 4 vCPUs (AMD EPYC, Intel Xeon).", "r²SCAN relaxation, 128 runs (172 atoms): 137 to 808 s each on 16 vCPUs (AMD EPYC, Intel Xeon).", "HSE06 single point, 4 runs (172 atoms): 474 to 618 s each on 16 vCPUs (AMD EPYC)."]}